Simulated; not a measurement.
{"formula": "Sb2O5", "space_group": "Cmmm", "property": "elastic stiffness", "method": {"name": "r²SCAN, from the stresses under strains of about 1% with the atoms relaxed, at 0 K", "program": "dft", "known_error": "In our tests of r²SCAN on semiconductors and insulators without moments, the bulk modulus was typically 6% from the measured one (167 crystals), and the shear modulus 4%, mostly too high (57). The strained cells have tetrahedra with Blöchl's correction."}, "notes": ["The constants are the independent ones, in Voigt's notation, with x along a and y in the plane of a and b.", "The first three moduli are a polycrystal's, as Hill's means of Reuss's and Voigt's bounds, and they give the sound speeds and the Debye temperature. The hydrostatic bulk modulus is a single crystal's, in the limit of zero pressure. The minimum conductivity is Cahill's estimate of what vibrations alone would carry in the same solid fully disordered, at high temperature, and isn't the crystal's.", "An elastically stable crystal can still have unstable vibrations.", "The values leave out spin–orbit coupling."], "caution": "Some of these results are doubtful; see the notes after them.", "structure": {"cell": {"a": 3.906, "b": 12.808, "c": 3.787}, "sites": [["Sb", "4i", 0, 0.1479, 0], ["O", "2a", 0, 0, 0], ["O", "4i", 0, 0.3124, 0], ["O", "4j", 0, 0.1523, 0.5]], "relaxed_in": "r²SCAN", "starting_structure": "a calculated one from the Materials Project"}, "values": {"bulk_modulus_GPa": 190, "shear_modulus_GPa": 85.1, "young_modulus_GPa": 222, "poisson_ratio": 0.31, "elastically_stable": true, "elastic_constants_GPa": {"C11": 305, "C12": 165, "C13": 17.4, "C22": 375, "C23": 15.8, "C33": 662, "C44": 70.2, "C55": 67.5, "C66": 26.6}, "density_g_per_cm3": 5.67, "hydrostatic_bulk_modulus_GPa": 188, "bulk_modulus_bounds_GPa": [188, 193], "shear_modulus_bounds_GPa": [61.2, 109], "universal_anisotropy_index": 3.9, "bulk_over_shear_modulus": 2.24, "young_moduli_along_x_y_z_GPa": [232, 285, 661], "linear_compressibilities_along_x_y_z_per_TPa": [2.35, 1.57, 1.41], "longitudinal_sound_speed_km_per_s": 7.32, "transverse_sound_speed_km_per_s": 3.87, "mean_sound_speed_km_per_s": 4.33, "debye_temperature_K": 541, "minimum_lattice_thermal_conductivity_W_per_m_K": 1.5}, "measured": ["Measured on Sb2O5 (C2/c): density 6.7 g/cm³."], "ground_state": {"method": "r²SCAN", "program": "dft", "energy_above_hull_meV_per_atom": 90, "magnetic_order": "none"}, "notes_on_the_results": {"notes": ["The crystal is so anisotropic that its polycrystal's shear modulus, and what follows from that, is only a rough guide.", "The remaining notes are on the crystal's structure and ground state.", "The crystal's relaxation began in space group Pmmn with 14 atoms in the primitive cell, and ended within 0.03 Å of the higher symmetry of space group Cmmm.", "The crystal lies 90 meV per atom above another structure of this formula, a measured one (COD 9011205) in space group C2/c.", "In r²SCAN, a gap as narrow as this crystal's is often half the real one, or less."]}, "run_times": {"this_property": ["r²SCAN relaxation in a fixed cell for the elastic constants, 7 runs (7 atoms, 5,202 k-points): from 13 s (1 step) to 38 s (5 steps) on 16 vCPUs, summing to 3.2 min.", "r²SCAN single point for the elastic constants (7 atoms, 5,202 k-points): 14 s on 16 vCPUs (AMD EPYC).", "Together these used 55 vCPU-minutes."]}}